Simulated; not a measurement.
{"formula": "LiNbO2", "space_group": "R3m", "property": "Raman spectrum", "method": {"name": "harmonic modes at Γ, from force constants, Born charges and Raman tensors by perturbation theory in r²SCAN, with Placzek's formula for a powder's areas at 532 nm and 300 K, off resonance", "program": "The DFT code, with our own scripts for the modes, their symmetries and their areas", "known_error": "In our tests on 40 insulators, half of 110 measured Raman lines were met within 1.4%, and nine in ten within 7%; the line of largest area was the one that is measured strongest in 8 of 10 crystals (whose spectra we took from memory), and no efficiency was set against a measured one."}, "notes": ["Strongest means of largest area. Widths aren't calculated, and a narrow line may stand taller.", "Only a few kinds of bond are examined in naming a mode's motion, so it may also stretch others.", "Stability away from Γ wasn't calculated.", "The remaining notes are on the crystal's structure and ground state.", "The gap in r²SCAN is typically 20 to 30% too narrow, by our tests."], "caution": "Some of these results are doubtful; see the notes after them.", "structure": {"cell": {"a": 2.896, "c": 15.904}, "sites": [["Li", "3a", 0, 0, 0], ["Nb", "3a", 0, 0, 0.1717], ["O", "3a", 0, 0, 0.4216], ["O", "3a", 0, 0, 0.5889]], "relaxed_in": "r²SCAN", "starting_structure": "a calculated one from the Alexandria database"}, "values": {"lines_allowed_by_symmetry": 6, "strongest_line_cm-1": 448, "strongest_line_percent_of_area": 64, "strongest_line_efficiency_1e-9_per_cm_per_sr": 1400, "total_efficiency_1e-9_per_cm_per_sr": 2200, "lines": [{"frequency_cm-1": 190, "symmetry": "E", "area_percent_of_strongest": 3, "kinetic_energy_and_motion": "Li 93%; stretches Li–O"}, {"frequency_cm-1": 419, "symmetry": "E", "area_percent_of_strongest": 5, "kinetic_energy_and_motion": "O 99%"}, {"frequency_cm-1": 444, "symmetry": "A1", "area_percent_of_strongest": 11, "kinetic_energy_and_motion": "Li 86%; stretches Li–O"}, {"frequency_cm-1": 448, "symmetry": "E", "area_percent_of_strongest": 100, "kinetic_energy_and_motion": "O 76%, Nb 23%; stretches Nb–O"}, {"frequency_cm-1": 635, "symmetry": "A1", "area_percent_of_strongest": 19, "kinetic_energy_and_motion": "O 82%; stretches Nb–O"}, {"frequency_cm-1": 637, "symmetry": "A1", "area_percent_of_strongest": 18, "kinetic_energy_and_motion": "O 80%; stretches Nb–O"}], "optical_modes_by_where_symmetry_allows_them": {"Raman and infrared": "3A1 + 3E"}, "mean_electronic_permittivity": 8.16}, "ground_state": {"method": "r²SCAN", "program": "dft", "energy_above_hull_meV_per_atom": 26, "magnetic_order": "none"}, "notes_on_the_results": {"notes": ["For the three strongest lines, the sites with at least 15% of the kinetic energy are: O2 (45%), O1 (31%) and Nb (23%) in the E line at 448 cm⁻¹; O2 (81%) in the A1 line at 635 cm⁻¹; O1 (78%) in the A1 line at 637 cm⁻¹. An element's sites are numbered in the structure's order.", "With a least direct gap of only 1.88 eV in r²SCAN, the Raman strengths are rough, and in our test a gap of 1.2 eV gave ZnO the wrong strongest line. They grow fast as a gap narrows, so any error in the gap shows in them, and a laser of 2.33 eV that is near the real gap, or above it, gives other strengths, by resonance.", "Polar modes are given at their transverse frequencies, with only the Raman area that is scattered within about 15 cm⁻¹ of those. Their longitudinal and oblique waves scatter at other frequencies, up to 729 cm⁻¹, and are left out of the lines, the total and the shares.", "The remaining notes are on the crystal's structure and ground state.", "The crystal lies 26 meV per atom above another structure of this formula, a measured one (COD 1008671) in space group P6_3/mmc."]}, "run_times": {"this_property": ["r²SCAN DFPT Γ-point phonons, permittivity and Born charges with their ground state (4 atoms, 400 k-points, further k-points of its own for the field's response): 21 s on 4 vCPUs (AMD EPYC).", "r²SCAN DFPT Raman tensors and χ⁽²⁾ with their ground state (4 atoms, 8×8×8 k-mesh, 11×11×11 k-mesh for the density and further k-points of its own for the field's response): 34 s on 16 vCPUs (AMD EPYC).", "Together these used 10 vCPU-minutes."]}}